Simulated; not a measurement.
{"formula": "Ba4ZrO6", "space_group": "R-3c", "property": "band gap under pressure", "method": {"name": "r²SCAN, from cells of slightly less and more volume with the shape and atoms relaxed, at 0 K", "program": "dft", "known_error": "In our tests of r²SCAN on nine mostly stiff crystals without moments, the gap's dE/d ln V was on average 1.0 eV from the measured one and its dE/dP 7 meV per GPa, though a soft crystal's error per GPa can be many times that."}, "notes": ["The remaining notes are on the crystal's structure and ground state.", "The gap in r²SCAN is typically 20 to 30% too narrow, by our tests."], "structure": {"cell": {"a": 10.412, "c": 12.926}, "sites": [["Ba", "6a", 0, 0, 0.25], ["Ba", "18e", 0.3611, 0, 0.25], ["Zr", "6b", 0, 0, 0], ["O", "36f", 0.0234, 0.1772, 0.4036]], "relaxed_in": "r²SCAN", "starting_structure": "a calculated one from the Materials Project"}, "values": {"gap_slope_with_pressure_meV_per_GPa": 19.8, "gap_slope_with_log_volume_eV": -1.64, "least_direct_gap_slope_with_log_volume_eV": -1.64, "hydrostatic_bulk_modulus_GPa": 82.7}, "ground_state": {"method": "r²SCAN", "program": "dft", "energy_above_hull_meV_per_atom": 53, "band_gap_eV": 3.59, "magnetic_order": "none"}, "notes_on_the_results": {"notes": ["With 2% less and more volume (steps of 0.02 in ln V), and the shape and atoms relaxed, the pressure changes by +1.73 and −1.58 GPa, which is a bulk modulus of 82.7 GPa. Each 1% of volume changes a by 0.38% and c by 0.24%.", "The r²SCAN gap changes by +32 meV when squeezed and by −34 meV when stretched, so dE/d ln V is −1.64 eV and dE/dP is 19.8 meV per GPa.", "The gap stays direct, so the least direct gap has nearly the same slope."]}, "run_times": {"this_property": ["r²SCAN relaxation in a fixed cell, 5 runs (22 atoms, 108 k-points): from 8 s (1 step) to 15 s (3 steps) on 16 vCPUs (AMD EPYC), summing to 61 s.", "r²SCAN single point with band energies, 3 runs (22 atoms, 3×3×3 k-mesh, bands at 24 k-points): 8 to 10 s each on 16 vCPUs (AMD EPYC), summing to 28 s.", "Together these used 24 vCPU-minutes."]}}